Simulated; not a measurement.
{"formula": "Sr2InIO6", "space_group": "C2/m", "property": "spin–orbit splittings at the band edges", "method": {"name": "r²SCAN with spin–orbit coupling", "program": "dft", "known_error": "In our tests on 11 semiconductors with no atom heavier than tellurium, r²SCAN's split-off energies were typically 5% under the measured ones (in Carrier and Wei, arXiv:cond-mat/0403409), while its gaps are usually too narrow, and its spin splittings have had only one test against measurement (Sakano et al., arXiv:1205.3005)."}, "notes": ["The bands, and so the gap, were made self-consistent with spin–orbit coupling, with no atom moved.", "The crystal has an inversion, which with time reversal keeps every level twofold, so no band's spins are split.", "Coordinates of k are in the reciprocal axes of the conventional cell.", "The remaining notes are on the crystal's structure and ground state.", "The gap of an oxide of Zn, Cd, In or tetravalent Sn in r²SCAN is often half the real one."], "values": {"r²SCAN_gap_without_the_coupling_eV": 1.42, "r²SCAN_gap_with_the_coupling_eV": 1.36, "valence_top_at": "zone-boundary point k = (0.5, 0.5, −0.5)", "conduction_bottom_at": "zone-boundary point k = (1, 0, −0.5)", "valence_spin_splitting_meV": 0, "valence_spin_splitting_coefficient_α_eV_Å": 0, "conduction_spin_splitting_meV": 0, "conduction_spin_splitting_coefficient_α_eV_Å": 0}, "structure": {"cell": {"a": 10.136, "b": 5.853, "c": 5.903, "beta": 125.43}, "sites": [["Sr", "4i", 0.2498, 0, 0.7363], ["In", "2a", 0, 0, 0], ["I", "2d", 0, 0.5, 0.5], ["O", "4i", 0.2553, 0, 0.1637], ["O", "8j", 0.0519, 0.2534, 0.3068]], "relaxed_in": "r²SCAN", "starting_structure": "a calculated one, made by putting other elements into a structure from the Materials Project or the Crystallography Open Database and relaxing it with the learned potential PET-OMat"}, "ground_state": {"method": "r²SCAN", "program": "dft", "energy_above_hull_meV_per_atom": 176, "magnetic_order": "none"}, "notes_on_the_results": {"notes": ["Without the coupling, neither edge is a threefold level that lies clear of the other bands, so no split-off energy is given."]}, "run_times": {"this_property": ["r²SCAN+SOC single point with band energies (10 atoms, 4×4×4 k-mesh, with a search for the band edges over many further k-points): 16 s on 16 vCPUs (Intel Xeon)."]}}